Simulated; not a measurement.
{"formula": "CeZnPO", "space_group": "R-3m", "property": "a calculation that gave no result", "of": {"calculation": "the dielectric response"}, "method": {"name": "the dielectric response, for the crystal as relaxed in r²SCAN", "program": "dft"}, "notes": ["Perturbation theory here doesn't take r²SCAN with spin. So this calculation moves atoms for the vibrations and the Born charges, and takes the electronic permittivity from HSE06, or failing that from PBEsol. It also repeats the whole in PBEsol, for comparison.", "The remaining notes are on the crystal's structure and ground state.", "r²SCAN leaves the 4f electron of trivalent Ce at the Fermi level, which can make an insulator a metal. A partly filled 4f shell has several states in r²SCAN, and a calculation can end in one that is up to 0.1 eV per atom above the lowest.", "Beside the open 4f shell of trivalent Ce, Eu or Yb, the gap in r²SCAN usually opens at the 4f levels, and was 4 to 8 times too narrow in our tests on five oxides.", "r²SCAN can choose the wrong magnetic order, or give one to a crystal that really has none."], "structure": {"cell": {"a": 3.99, "c": 31.245}, "sites": [["Ce", "6c", 0, 0, 0.1185], ["Zn", "6c", 0, 0, 0.304], ["P", "6c", 0, 0, 0.3849], ["O", "6c", 0, 0, 0.1949]], "relaxed_in": "r²SCAN", "starting_structure": "a calculated one from the Materials Project"}, "ground_state": {"method": "r²SCAN", "program": "dft", "energy_above_hull_meV_per_atom": 0, "magnetic_order": "antiferromagnetic"}, "notes_on_the_results": {"notes": ["The electrons, or their response, did not reach self-consistency."]}, "run_times": {"this_calculation": ["r²SCAN finite-difference Γ-point phonons with their ground state, with its SCF unconverged, 2 runs (16 atoms, 169 k-points, spin-polarised): 8.6 to 15 min each on 16 vCPUs (AMD EPYC)."]}}